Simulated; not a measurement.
{"formula": "C26H20N2O2S4", "space_group": "P-1", "property": "refractive index and optical absorption", "method": {"name": "r²SCAN+rVV10 by independent particles, moved to HSE06's gap, without excitons, local fields, phonons or spin–orbit coupling", "program": "dft", "known_error": "In our tests on three crystals of molecules or rare-gas atoms the refractive index was 6 to 9% too high, partly because their relaxed cells are denser than the measured ones."}, "notes": ["Local fields, which are strong in a molecule or a molecular ion, would lower the index most along its bonds, and can halve the birefringence, though they hardly changed a carbonate's.", "The onsets rest on HSE06's gap, which is too narrow in such crystals, and leave out excitons, which lower a real edge and so take back much of that error, or reverse it. In our two tests, that gap lay 0.3 and 0.4 eV above the measured edge of absorption.", "Coordinates of k are in the reciprocal axes of the conventional cell."], "caution": "Some of these results are doubtful; see the notes after them.", "values": {"refractive_index_at_long_wavelengths": 2.1, "electronic_permittivity": 4.42, "refractive_index_at_589_nm": 2.69, "refractive_index_at_589_nm_by_polarisation": {"at 32° from b": 1.7, "at 42° from a": 2.71, "at 41° from c": 3.39}, "birefringence_at_long_wavelengths": 0.748, "birefringence_at_589_nm": 1.685, "abbe_number": null, "onset_of_direct_absorption_at_1_per_μm_eV": 1.48, "onset_above_band_gap_eV": 0.14, "onset_of_direct_absorption_at_10_per_μm_eV": 2.18, "direct_absorption_at_589_nm_per_μm": 1.4, "efficiency_of_an_ideal_solar_cell_0.5_μm_thick_by_direct_absorption_percent": 13.6}, "structure": {"cell": {"a": 7.295, "b": 7.726, "c": 10.556, "alpha": 70.79, "beta": 77.54, "gamma": 91.35}, "sites": [["C", "2i", 0.0047, 0.4726, 0.0679], ["C", "2i", 0.0622, 0.8827, 0.2409], ["C", "2i", 0.0764, 0.3507, 0.3015], ["C", "2i", 0.0791, 0.9814, 0.9561], ["C", "2i", 0.0893, 0.0305, 0.8123], ["C", "2i", 0.1417, 0.5072, 0.8209], ["C", "2i", 0.2143, 0.847, 0.1565], ["C", "2i", 0.2104, 0.563, 0.5682], ["C", "2i", 0.2283, 0.8955, 0.0116], ["C", "2i", 0.2469, -0.0076, 0.7273], ["C", "2i", 0.3732, 0.7138, 0.5003], ["C", "2i", 0.3839, 0.8615, 0.9225], ["C", "2i", 0.3924, 0.9089, 0.7825], ["H", "2i", 0.0521, 0.847, 0.3508], ["H", "2i", 0.1157, 0.5723, 0.5001], ["H", "2i", 0.2543, 0.0318, 0.6176], ["H", "2i", 0.2597, 0.4263, 0.5937], ["H", "2i", 0.3215, 0.8496, 0.4742], ["H", "2i", 0.3297, 0.7827, 0.1975], ["H", "2i", 0.4506, 0.698, 0.4046], ["H", "2i", 0.4709, 0.7063, 0.5664], ["H", "2i", 0.4985, 0.7974, 0.9643], ["H", "2i", 0.5143, 0.88, 0.7159], ["O", "2i", 0.1399, 0.2812, 0.4016], ["N", "2i", 0.0944, 0.5744, 0.6964], ["S", "2i", 0.1932, 0.3712, 0.1296], ["S", "2i", 0.3399, 0.4154, 0.8401]], "relaxed_in": "r²SCAN+rVV10", "starting_structure": "a measured one from the Crystallography Open Database"}, "ground_state": {"method": "r²SCAN+rVV10", "program": "dft", "energy_above_hull_meV_per_atom": 166, "magnetic_order": "none"}, "notes_on_the_results": {"notes": ["Every transition is moved up by 0.50 eV, which makes the least direct gap 1.44 eV, as in HSE06. The band gap in HSE06 is 1.34 eV, and without phonons nothing is absorbed between the two.", "The transition across r²SCAN+rVV10's least direct gap, at the zone-boundary point k = (0.5, −0.5, 0), is weak: its Kane energy 2|p|²/m is 0.02 eV, as a mean over polarisations. The first transition at that point whose mean Kane energy is 1 eV or more lies 1.80 eV higher.", "Some polarisation reaches 1 per μm at 1.44 eV, but from 1.62 to 2.08 eV none does, and only at 2.17 eV do they all. The first polarisation lies at 25° from b and the last at 41° from b, 39° apart. In between, the strongest absorption falls back to 0.00 per μm, at 1.77 eV.", "Up to 8 eV, the mean ε₂, smoothed by 0.1 eV, has 5 peaks, of which the lowest in energy and the most prominent are 3.2 at 2.4 eV, 5.4 at 3.3 eV, 2.9 at 4.0 eV and 3.7 at 6.2 eV.", "Light of 589 nm lies above the direct gap, so the index there is the real part of a complex one, which we haven't tested and which can change fast with the wavelength. The mean index doesn't rise from 656 nm to 486, where it is 2.36 and 1.52, so it has no Abbe number.", "Sunlight (AM1.5G) offers 35.1 mA/cm² above the band gap of 1.34 eV, of which a film 500 nm thick on a mirror, with no reflection at its front, absorbs 14.5 by direct transitions. With only the radiative loss of a perfect absorber with that gap, a film's efficiency would be 13.6%.", "A weaker band lies below the main absorption, and the onset at 1 per μm may be either's.", "The remaining notes are on the crystal's structure and ground state.", "Its volume ends 7% smaller than in the measured structure from which it began. The calculation leaves out thermal and zero-point expansion.", "In our tests on crystals of molecules, so narrow a gap in r²SCAN+rVV10 was typically 25 to 40% narrower than HSE06's, which may itself be too narrow."]}, "run_times": {"this_property": ["HSE06 single point with band energies (54 atoms, 30 k-points, bands at 6 k-points): 50 s on 32 vCPUs (Intel Xeon).", "r²SCAN+rVV10 single point with independent-particle optics (54 atoms, 72 k-points, 36-point k-mesh for the optics, 217 bands, k·p interpolation between the k-points): 2.8 min on 16 vCPUs (Intel Xeon).", "r²SCAN+rVV10 single point with independent-particle optics (54 atoms, 72 k-points, 1 k-point for the optics, 65 empty bands): 46 s on 16 vCPUs (Intel Xeon).", "Together these used 84 vCPU-minutes."]}}